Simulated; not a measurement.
{"formula": "Rb2Bi2(SeO3)3F2", "space_group": "Cm", "property": "point defect", "of": {"defect": "O on F's site"}, "method": {"name": "r²SCAN supercell at one k-point, searched from several starting structures in PBEsol, corrected for its size, and set against HSE06's band edges", "program": "VASP 6.6.1, with our DFT code for the band edges and the permittivity, and pydefect 0.10.1 for the correction", "known_error": "This sort of defect wasn't checked systematically, but donors' levels deeper than 0.1 eV were 0.4 eV from measured ones on average, and anion vacancies' 0.6 eV, and localised holes were up to 0.8 eV too deep; formation energies were 0.5 eV off for Schottky and Frenkel pairs, nearly all in halides, and a like calculation of neutral oxygen vacancies was 0.8 eV off."}, "notes": ["Charges from +3 to −1 were calculated, in a supercell of 54 atoms whose images lie 9.8 Å apart. There, at one mean-value k-point, away from Γ, VASP relaxed 16 defect structures with PBEsol, and then, with r²SCAN, the best at each charge that the defect held. A relaxation stops, often at its first step in the second functional, once it is predicted to gain under 4 meV more in the first or 8 meV in the second, and that gain is counted. One that runs out of steps may have up to 50 meV left. The size correction (after Kumagai and Oba) uses a static permittivity of 11 to 39 by axis.", "Only the nearest neighbours are listed, so longer bonds may be left out. In such a compound of Bi, HSE06's gap may be too wide as well as too narrow, and the levels' depths err with it. The edges' error also passes into the formation energies of charged states, and of those with a shallow or localised carrier.", "The remaining notes are on the crystal's structure and ground state.", "With spin–orbit coupling a gap in r²SCAN is usually too narrow, so it needn't be nearer the real one than the gap without."], "caution": "Some of these results are doubtful; see the notes after them.", "structure": {"cell": {"a": 13.189, "b": 5.971, "c": 7.719, "beta": 92.91}, "sites": [["Rb", "2a", 0, 0, 0], ["Rb", "2a", 0.4246, 0, 0.3419], ["Bi", "2a", 0.1151, 0, 0.5226], ["Bi", "2a", 0.7115, 0, 0.1821], ["Se", "2a", 0.3088, 0, 0.8973], ["Se", "2a", 0.6117, 0, 0.7498], ["Se", "2a", 0.8432, 0, 0.5623], ["O", "2a", 0.1878, 0, 0.8135], ["O", "2a", 0.5843, 0, 0.9635], ["O", "2a", 0.9415, 0, 0.4246], ["O", "4b", 0.0378, 0.2849, 0.6683], ["O", "4b", 0.2723, 0.2842, 0.4775], ["O", "4b", 0.3092, 0.2237, 0.0357], ["F", "4b", 0.0973, 0.2522, 0.2669]], "relaxed_in": "r²SCAN", "starting_structure": "a measured one from the Crystallography Open Database"}, "values": {"host_band_gap_eV": 4.53, "stable_charges": [0, -1], "further_charges_may_be_stable": true, "transition_levels": [{"charges": "0/-1", "above_valence_band_eV": 1.04, "below_conduction_band_eV": 3.49, "kind": "hole localised at the defect"}], "formation_energy_with_fermi_level_at_valence_band_top_eV": {"0": 1.16, "-1": 2.2}, "formation_energy_with_fermi_level_in_mid_gap_eV": -0.06, "growth_for_these_energies": {"favours_the_defect": "most", "chemical_potentials_from_elements_at_0_K_eV": {"O": -1.1, "F": -3.15}, "in_equilibrium_with": ["solid Bi₂(SeO₃)₃ from the Materials Project", "solid Bi₂O₂(SeO₃) from the Materials Project", "solid Rb₂SeO₄ from the Materials Project"]}, "opposite_growth": {"chemical_potentials_from_elements_at_0_K_eV": {"O": -1.14, "F": -2.73}, "in_equilibrium_with": ["elemental Se", "solid RbBi₂(SeO₃)F₅", "solid RbSeO₂F from Alexandria"], "adds_to_formation_energy_eV": 0.46}, "unpaired_electrons": {"0": 1, "-1": 0}}, "ground_state": {"method": "r²SCAN", "program": "our DFT code", "energy_above_hull_meV_per_atom": 0, "magnetic_order": "none"}, "notes_on_the_results": {"notes": ["Aligned by the mean electrostatic potential, HSE06's valence-band top lies 0.51 eV below r²SCAN's, and its conduction-band bottom 0.27 eV above r²SCAN's, whose gap is 3.75 eV with the supercell's settings. These values leave out spin–orbit coupling, which narrows the ground state's gap by 0.69 eV. Unless it is said below, a deep level stays put while those edges move, so its depth changes by that edge's shift.", "At the level (0/−1) the hole is localised on and around one Se (one with 3 O neighbours). Its energy is taken from the orbital that it empties, in the distorted cell with that orbital filled, since r²SCAN would spread it out, and moves with the valence-band top from r²SCAN to HSE06. In our tests holes that spread this far over their neighbours came out 0.2 to 0.3 eV too deep in a cell of the usual size. It isn't known whether the defect can turn positive, since no starting structure put a second hole into the first one's distortion.", "At a charge of −1, it has 2 Bi at 2.08 to 2.18 Å and 2 Rb at 2.81 Å, where F had 2 Bi at 2.23 to 2.48 Å and 2 Rb at 2.80 Å. At a charge of 0 the defect has the localised hole. 25% of its orbital is on one Se, with 59% in all on three O nearby. The Se's 3 bonds to O, of 1.68 to 1.74 Å, shorten by between 0.02 and 0.06 Å.", "The following capture's numbers are only for information, and aren't settled, since the carrier is loosely trapped, and in GaN such a one's emission came out 0.8 eV too low. At a charge of 0 the defect can capture an electron from the conduction-band bottom, which frees 3.49 eV. The atoms then move, by 3.6 amu^½ Å in mass-weighted distance, and give 1.02 eV to phonons, so the emission peaks at 2.47 eV. Of that relaxation, 0.39 eV is the correction for the cell's size, mostly for the ions' polarisation beyond it. The motion and its forces are only those within the cell. By the forces that set off that motion, the phonons' mean energy is 64 meV, and so the Huang–Rhys factor is 16. That makes the band 0.60 eV wide at half its height in the cold, and 0.66 eV at 300 K. The two states' parabolas cross 1.5 eV up, which is the classical barrier to capture without light. Any error in HSE06's gap passes into these energies.", "At a charge of +1, r²SCAN's own state would be stable. It is left out, since this method can't put a further hole's energy on the same footing as the trapped first one's, so the defect may well turn positive.", "These further numbers aren't settled. A state at a charge of +1 isn't counted, since this method can't put a further, loosely held hole on the same footing as the trapped first one. If it is counted, then by r²SCAN's own states, at +3, +2, +1, 0 and −1, without the trapped one, (+1/−1) lies 0.65 eV above the valence-band top.", "By this method a hole also traps itself in the perfect crystal, by 0.72 eV, so no more than the rest of its depth binds it to the defect.", "F₂ and O₂ are taken as no richer than at 1000 K and 1 bar, and all else is at 0 K. With the Fermi level less than 2.33 eV below the conduction-band bottom its energy is below zero, so it would form until it had pushed the Fermi level back.", "The remaining notes are on the crystal's structure and ground state.", "Without spin–orbit coupling, a wide gap in r²SCAN of an oxide of Bi is typically within about 10% of the measured edge of absorption."]}, "run_times": {"this_property": ["Our DFT code, r²SCAN single point (18 atoms, 36 k-points): 13 s on 4 vCPUs (AMD EPYC).", "Our DFT code, HSE06 single point with band energies (18 atoms, 30 k-points, bands at 3 k-points): 82 s on 16 vCPUs (AMD EPYC).", "Our DFT code, r²SCAN single point with band energies (18 atoms, 75 k-points, bands at 4 k-points): 53 s on 4 vCPUs (Intel Xeon).", "Our DFT code, r²SCAN DFPT Γ-point phonons, permittivity and Born charges with their ground state (18 atoms, 36 k-points, further k-points of its own for the field's response): 70 s on 16 vCPUs (AMD EPYC).", "pydefect, finite-size charge corrections, 26 runs: 2 to 5 s each on 4 vCPUs, summing to 77 s.", "Its runs, timed or not, include those on the perfect crystal, and any on an element, but not those behind its hull of competing phases."]}}